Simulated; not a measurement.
{"formula": "AgGaSiSe4", "space_group": "I-4", "property": "point defect", "of": {"defect": "Si on Ga's site"}, "method": {"name": "HSE06 supercell at one k-point, with the atoms held where r²SCAN+rVV10 left them after a search in PBEsol, and corrected for its size", "program": "VASP 6.6.1, with our DFT code for the band gap and the permittivities, and pydefect 0.10.1 for the correction"}, "notes": ["Charges from +1 to −1 were calculated, in a supercell of 56 atoms whose images lie 11.5 Å apart. There, at one mean-value k-point, away from Γ, VASP relaxed nine defect structures with PBEsol, and then, with r²SCAN+rVV10, the best at each charge that the defect held. A relaxation stops, often at its first step in the second functional, once it is predicted to gain under 4 meV more in the first or 8 meV in the second, and that gain is counted. One that runs out of steps may have up to 50 meV left. The size correction (after Kumagai and Oba) uses a static permittivity of 9.3 to 10.0 by axis.", "Only the nearest neighbours are listed, so longer bonds may be left out.", "The remaining notes are on the crystal's structure and ground state.", "r²SCAN+rVV10 puts Cu's and Ag's filled d levels too high, so such a compound's gap is typically 0.6 to 1.1 eV too narrow, and can close."], "caution": "Some of these results are doubtful; see the notes after them.", "values": {"host_band_gap_eV": 2.64, "stable_charges": [1, -1], "transition_levels": [{"charges": "+1/-1", "above_valence_band_eV": 2.08, "below_conduction_band_eV": 0.56}]}, "structure": {"cell": {"a": 5.749, "c": 10.253}, "sites": [["Ag", "2a", 0, 0, 0], ["Ga", "2c", 0, 0.5, 0.25], ["Si", "2b", 0, 0, 0.5], ["Se", "8g", 0.2146, 0.2336, 0.6346]], "relaxed_in": "r²SCAN+rVV10", "starting_structure": "a guess, made by putting other elements into a structure that a learned potential had relaxed, and scaling its cell"}, "ground_state": {"method": "r²SCAN+rVV10", "program": "our DFT code", "energy_above_hull_meV_per_atom": 0, "magnetic_order": "none"}, "notes_on_the_results": {"notes": ["VASP then ran HSE06 on four of the defect's structures and on the perfect cell, with the atoms held. Those are the states that were stable in r²SCAN or might become so, and the hybrid hasn't tested any other charge. The valence-band top is the perfect cell's highest level, moved by r²SCAN's step from its k-point to the true top, and the gap of 2.6 eV is HSE06's by our DFT code.", "As the Fermi level rises through the gap, the defect's charge goes from +1 to −1. (+1/−1) lies 2.08 eV above the valence-band top and 0.56 eV below the conduction-band bottom. It takes more than one electron at once (negative U), and there the charge 0 lies 0.11 eV higher.", "Counting from the valence-band top, the study from r²SCAN+rVV10's energies, in the same gap, has (+1/−1) at 1.97 eV.", "At a charge of +1, it has 4 Se at 2.32 Å, where Ga had 4 Se at 2.43 Å. At a charge of −1, it has 4 Se at 2.52 to 2.70 Å, where Ga had 4 Se at 2.43 Å, and lies 0.5 Å off the site.", "HSE06 often makes so wide a gap too narrow, by a few tenths of an eV or, in the widest, by over 2 eV, so levels may lie further from one edge or both than is given, and one just inside the true gap may be missed."], "on_the_method": {"known_error": "This sort of defect wasn't checked systematically, but donors' levels deeper than 0.1 eV were 0.3 eV from measured ones on average, and anion vacancies' 0.5 eV."}}, "run_times": {"this_property": ["Our DFT code, r²SCAN single point, 2 runs (7 atoms): 9 s (4×4×4 k-mesh) and 13 s (245 k-points) on 4 vCPUs (AMD EPYC).", "Our DFT code, r²SCAN single point with band energies, 2 runs (7 atoms, 4×4×4 k-mesh): 8 s (bands at 13 k-points) and 14 s (bands at 63 k-points) on 4 vCPUs (AMD EPYC).", "Our DFT code, HSE06 single point with band energies (7 atoms, 4×4×4 k-mesh, bands at 3 k-points): 2.2 min on 16 vCPUs (Intel Xeon).", "Our DFT code, r²SCAN single point with band energies (7 atoms, 5×5×5 k-mesh, bands at 4 k-points): 14 s on 4 vCPUs (Intel Xeon).", "Our DFT code, r²SCAN DFPT Γ-point phonons, permittivity and Born charges with their ground state (7 atoms, 5×5×5 k-mesh, further k-points of its own for the field's response): 51 s on 16 vCPUs (Intel Xeon).", "pydefect, finite-size charge corrections, 15 runs: 2 to 4 s each on 4 vCPUs, summing to 37 s.", "Its runs, timed or not, include those on the perfect crystal, and the semilocal search for the defect's structures."]}}